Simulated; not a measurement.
{"formula": "TlCrMoF6", "space_group": "C2/c", "property": "magnetic ordering temperature, exchange couplings and magnons", "method": {"name": "r²SCAN+U (U = 1 eV on Cr and 2.7 eV on Mo) fit to collinear orders' energies, with a classical Monte Carlo", "program": "The DFT code and UppASD 6.0.2", "known_error": "On oxides and fluorides with a U it was mostly too low, and came within a quarter of the measured ordering temperature for 7 of 9 in our first test but only 1 of 11 in a second, where it gave 0.1 to 2 times the measured one, and it was far too high for a ferromagnetic iodide."}, "notes": ["The couplings are from the energies of collinear orders, with the relaxed crystal held. 12 runs were made, in cells of up to 72 atoms. The k-meshes have 8 to 16 points.", "The Curie–Weiss temperature is much rougher than an ordering temperature, and can have the wrong sign where couplings compete.", "A coupling's neighbours are the number of such pairs that an atom of its first site has, on average.", "With a U the couplings and magnons may still be too strong. Classical spins order too low, which can hide that in the temperature.", "The values leave out spin–orbit coupling.", "The remaining notes are on the crystal's structure and ground state.", "The gap in r²SCAN+U may be too narrow, but a U on Mo or W can also open a gap in a crystal that is really a metal.", "r²SCAN+U can choose the wrong magnetic order, or give one to a crystal that really has none.", "With a U, an order of the d orbitals can distort a crystal far more than it really does."], "caution": "Some of these results are doubtful; see the notes after them.", "values": {"neel_temperature_K": 18, "mean_field_temperature_K": 61, "curie_weiss_temperature_K": 41, "model_keeps_the_order": true, "magnon_bandwidth_meV": 17, "fastest_magnon_speed_km_per_s": 1.4, "mean_spins_with_what_they_induce_μB": {"Cr": 4.0, "Mo": 3.0}, "chief_couplings": [{"pair": "Cr–Mo", "distance_Å": 3.16, "neighbours": 1, "spins": "opposed", "J_meV": -2.27}, {"pair": "Cr–Mo", "distance_Å": 3.31, "neighbours": 2, "spins": "parallel", "J_meV": 6.71}]}, "structure": {"cell": {"a": 5.827, "b": 9.451, "c": 11.821, "beta": 91.63}, "sites": [["Tl", "4a", 0, 0, 0], ["Cr", "4e", 0, 0.3235, 0.25], ["Mo", "4e", 0, 0.6583, 0.25], ["F", "8f", 0.1319, 0.4845, 0.3425], ["F", "8f", 0.1566, 0.1945, 0.8506], ["F", "8f", 0.1879, 0.1741, 0.332]], "relaxed_in": "r²SCAN+U (U = 1 eV on Cr and 2.7 eV on Mo)", "starting_structure": "a calculated one from the Alexandria database"}, "ground_state": {"method": "r²SCAN+U", "program": "dft", "energy_above_hull_meV_per_atom": 104, "magnetic_order": "antiferromagnetic"}, "notes_on_the_results": {"notes": ["They are fitted to E = −Σ J e·e over pairs of unit vectors, so a positive J favours parallel spins. There are 7 couplings, out to 5.9 Å, which take in those of longer bonds. Of the couplings, 5 are too small to tell from none, and taken as none. The fit misses the energies by 0.04 meV per spin, where those energies span 16 meV per spin.", "All of one atom's couplings add up to: Cr +15.7, Mo +15.7 meV. In such a sum each counts as positive where it favours this order. In the model, parallel spins lie 2.3 meV per spin above this order, with the structure held.", "In the model this order is stable against every small turn, so no spiral, canting or other order lies lower.", "In one direction its order has next to no stiffness, since its layers or chains are hardly coupled or since couplings cancel, and a lone layer or chain of such spins never quite orders. So the Monte Carlo's figure is only an estimate: the temperature at which the order spreads across the finite sample that was simulated, or across one of its layers. Whether and where the real crystal orders would depend on its anisotropy and on quantum fluctuations, which are left out.", "The magnons are from linear spin-wave theory without anisotropy. The long waves' speed in the slowest direction couldn't be settled.", "With the same couplings, quantum spins that all had one S would have mean-field and Curie–Weiss temperatures (S + 1)/S times as large as these classical ones. But the model's moments differ in size, and if the real spins do too, no such factor holds.", "The remaining notes are on the crystal's structure and ground state.", "The crystal's relaxation began in space group P-31c with 18 atoms in the primitive cell, and didn't keep that symmetry.", "The lowest calculated mixture of competing phases rests on the fitted energy of Mo, with which that metal's compounds are usually off by 0.1 eV for each of its atoms, and seldom by over 0.3. Alloys and other metal-rich compounds of Mo are left out in r²SCAN+U, and one of them might lower the mixture."]}, "run_times": {"this_property": ["r²SCAN+U single point, 12 runs (spin-polarised): from 7 s (36 atoms, 16 k-points) to 63 s (72 atoms, 8 k-points) on 16 vCPUs, summing to 6.1 min.", "UppASD, classical Heisenberg Monte Carlo temperature scan with the model's ground state and spin waves (8 spins and 12 couplings per cell, supercells of some thousands of spins): 23 s on 16 vCPUs (Intel Xeon).", "Together these used 1.7 vCPU-hours."]}}